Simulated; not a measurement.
{"formula": "GeS", "space_group": "Pnma", "property": "core-level binding energy in X-ray photoemission", "of": {"line": "Ge 3d5/2"}, "method": {"name": "HSE06 without the valence electrons' spin–orbit coupling, with a core electron taken out of one atom in a supercell of 48 atoms, and the valence electrons relaxed (ΔSCF)", "program": "our DFT code", "known_error": "In our tests without moments, this calculation in HSE06 put 15 measured lines of elements past Ti too low by 0.4 to 2.8 eV, so only differences between one element's crystals should be set against measurements."}, "notes": ["The hole leaves the supercell charged. Our DFT code adds 0.19 eV for its periodic images, with the electrons' permittivity of 10.2 to 11.0 that it gives in r²SCAN.", "Counted from the valence band's top, an energy tells as much of that top as of the atom's charge, and a spectrum that is counted from the Fermi level would lie higher.", "The energies are the calculation's own, with no measured line to set their scale. In the supercell, our DFT code's search for a lower state of the electrons was off. Satellites, vibrations and surfaces are left out.", "The remaining notes are on the crystal's structure and ground state.", "The gap in r²SCAN+rVV10 is typically 20 to 30% too narrow, by our tests."], "structure": {"cell": {"a": 10.573, "b": 3.605, "c": 4.424}, "sites": [["Ge", "4c", 0.1244, 0.25, 0.1302], ["S", "4c", 0.3476, 0.25, 0.9902]], "relaxed_in": "r²SCAN+rVV10", "starting_structure": "a measured one from the Crystallography Open Database"}, "values": {"binding_energy_from_the_valence_band_top_eV": 29.33, "counted_from": "the valence band's top"}, "ground_state": {"method": "r²SCAN+rVV10", "program": "our DFT code", "energy_above_hull_meV_per_atom": 20, "magnetic_order": "none"}, "repeats": [{"of": "a core-hole calculation", "report": ["By VASP in HSE06, with a hole in the same supercell, the binding energies of Ge 3d5/2 are Ge 29.97 eV. VASP gives no absolute energies, so one constant is added to its own, which makes the codes agree for a small cell of GeC. That constant, and any corrections for the k-points and the hole's images, aren't checked."], "run_times": {"this_calculation": ["Our DFT code, HSE06 ΔSCF core-level binding energy from a ground state and a spin-polarised core-hole run (16 atoms, 2×2×2 k-mesh): 21 s on 16 vCPUs (AMD EPYC)."]}}], "notes_on_the_results": {"notes": ["The same calculation in plain r²SCAN gives 30.28 eV. Part of that difference is the core's own, and alike in all of the element's crystals."]}, "run_times": {"this_property": ["Our DFT code, HSE06 single point (8 atoms, 48 k-points): 13 s on 16 vCPUs (AMD EPYC).", "Our DFT code, r²SCAN DFPT permittivity and Born charges with their ground state (8 atoms, 120 k-points, 576-point k-mesh for the density and further k-points of its own for the field's response): 35 s on 16 vCPUs (AMD EPYC).", "pydefect, image-charge correction: 2 s on 4 vCPUs (AMD EPYC).", "Our DFT code, HSE06 ΔSCF core-level binding energy from a ground state and a spin-polarised core-hole run (48 atoms, 8 k-points): 23 min on 32 vCPUs (AMD EPYC).", "Our DFT code, r²SCAN+rVV10 single point (8 atoms, 48 k-points): 6 s on 4 vCPUs (AMD EPYC).", "Our DFT code, r²SCAN single point (8 atoms, 48 k-points): 6 s on 4 vCPUs (AMD EPYC).", "Our DFT code, r²SCAN ΔSCF core-level binding energy from a ground state and a spin-polarised core-hole run (48 atoms, 8 k-points): 1.7 min on 16 vCPUs (AMD EPYC).", "Together these used 13 vCPU-hours."]}}